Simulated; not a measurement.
{"material": "Mg₀.₃₁₂₅Cd₀.₀₆₂₅Zn₀.₆₂₅O/ZnO on Mg₀.₃₇₅Zn₀.₆₂₅O(0001)", "family": "junctions of wurtzite nitrides and oxides", "design": {"substrate": "Mg0.375Zn0.625O", "face": "0001", "first": "Mg0.3125Cd0.0625Zn0.625O", "second": "ZnO"}, "method": "VASP, version 6.6.1. Each layer is strained to the substrate's lattice and relaxed in r²SCAN+rVV10, an alloy as one quasirandom cell of 32 atoms. Its band edges are HSE06's, plus the shift that spin–orbit coupling gives the valence edge at Γ in r²SCAN. An alloy's conduction edge is the centre of its lowest valley, by our own unfolding of the cell's states. A cubic alloy's valence edge comes from the centre of its cell's three top levels, which our own code splits again by the standard three-band formula, with the parent crystals' calculated splitting under that strain and the cell's own strength of spin–orbit coupling. A superlattice of the two, of 24 to 128 atoms and relaxed in r²SCAN, lines them up by the electrostatic potential at its inner atoms. Our own optimiser moves the atoms, and a step whose electrons don't converge is discarded and repeated with another algorithm.", "check_against_measurements": {"summary": "Against ten measured wurtzite junctions, all with GaN or ZnO as one side, changes in the barrier for holes were worse than predicting none. That comes from ScAlN on GaN, which missed a second-hand value (Jin et al., 2020, as quoted by Lonergan et al., 2026) by 0.79 eV. Our DFT code gives the same barrier within 0.01, and the cause is unchecked. Scandium was left out of these rules after that was seen. The other nine missed by 0.07 on average, where their measured barriers average only 0.11 and none is over 0.25, so they miss the bar too. Of four barriers for electrons, two came out at about half the measured value, and one at over twice it. Larger barriers are unchecked, and the gaps weren't scored.", "properties": {"barrier for electrons": {"bar": "missed, with only four measured junctions against the six needed, which were 0.18 eV off on barriers that average 0.33", "least_change_taken_as_resolved": "0.35 eV"}, "barrier for holes": {"bar": "missed, with an error in a change of 0.25 eV, or 0.09 without one junction with scandium, where predicting no change has 0.17 and the bar is half of that", "least_change_taken_as_resolved": "0.35 eV"}}, "failed": {"barrier for holes, counting one junction with scandium, which was then left out of the family": "an error in a change of 0.25 eV, against a bar of 0.09 and 0.17 for predicting no change"}}, "no_result": "The superlattice's relaxation did not settle.", "run_times": ["r²SCAN+rVV10 relaxation of a strained layer in VASP, 2 runs (4 to 32 atoms): 184 to 2,858 s each on 16 vCPUs (AMD EPYC, Intel Xeon).", "r²SCAN and HSE06 levels of a strained layer in VASP, 2 runs (4 to 32 atoms): 570 to 3,624 s each on 16 vCPUs (AMD EPYC, Intel Xeon).", "r²SCAN levels of a strained layer, without and with spin–orbit coupling, in VASP, 2 runs (4 to 32 atoms): 49 to 1,226 s each on 16 vCPUs (AMD EPYC).", "r²SCAN relaxation of the superlattice in VASP, 5 runs (96 atoms): 2,253 to 5,401 s each on 60 vCPUs (AMD EPYC)."]}